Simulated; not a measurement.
{"formula": "BiInSn2Te5", "space_group": "Cmc2_1", "property": "refractive index and optical absorption", "method": {"name": "r²SCAN+rVV10 by independent particles, moved to HSE06's gap, without excitons, local fields, phonons or spin–orbit coupling", "program": "dft", "known_error": "In our test on PbTe, whose gap spin–orbit coupling nearly closes, this method falsely made it a solar cell of 28% efficiency."}, "notes": ["Local fields would lower the index and the absorption most for light polarised perpendicular to its layers. In our tests on four layered semiconductors, that index less the one within the layers was 0.2 to 0.6 too high, so a large birefringence may be half the real one, and a small one many times too small or of the wrong sign. If p, d or f levels of Bi and Te form a band edge, spin–orbit coupling mixes them, which can brighten a weak or forbidden transition, though not one that parity forbids, and can shrink the spread between polarisations.", "The onsets share the error of HSE06's gap. In our tests on 56 compounds of Tl, Pb or Bi, HSE06 without spin–orbit coupling missed the measured gap by 0.5 eV on average, and was usually too wide.", "Coordinates of k are in the reciprocal axes of the conventional cell.", "The remaining notes are on the crystal's structure and ground state.", "The ground state's band edges weren't searched for again with spin–orbit coupling, so its gap with that may be too wide. The ground state's two gaps alone don't show whether spin–orbit coupling has inverted the bands.", "Without spin–orbit coupling, the gap in r²SCAN+rVV10 of a compound of Pb, Bi or Po can be far wider than the real one, as it is in PbTe and Bi₂Te₃.", "With spin–orbit coupling a gap in r²SCAN+rVV10 is usually too narrow, unless the bands are inverted, so it needn't be nearer the real one than the gap without."], "caution": "Some of these results are doubtful; see the notes after them.", "structure": {"cell": {"a": 4.348, "b": 19.713, "c": 14.19}, "sites": [["Bi", "4a", 0, 0.1991, 0], ["In", "4a", 0, 0.448, 0.3998], ["Sn", "4a", 0, 0.1222, 0.2945], ["Sn", "4a", 0, 0.1415, 0.6443], ["Te", "4a", 0, 0.034, 0.0211], ["Te", "4a", 0, 0.2936, 0.6613], ["Te", "4a", 0, 0.31, 0.3441], ["Te", "4a", 0, 0.3538, 0.9977], ["Te", "4a", 0, 0.4764, 0.7372]], "relaxed_in": "r²SCAN+rVV10", "starting_structure": "a calculated one from the Alexandria database"}, "values": {"refractive_index_at_long_wavelengths": 4.17, "electronic_permittivity": 17.4, "refractive_index_at_589_nm": 5.4, "refractive_index_at_589_nm_by_polarisation": {"along a": 5.59, "along b": 5.64, "along c": 5.16}, "birefringence_at_long_wavelengths": 0.478, "birefringence_at_589_nm": 0.472, "abbe_number": null, "onset_of_direct_absorption_at_1_per_μm_eV": 1.46, "onset_above_band_gap_eV": 0.24, "onset_of_direct_absorption_at_10_per_μm_eV": 1.71, "direct_absorption_at_589_nm_per_μm": 61, "efficiency_of_an_ideal_solar_cell_0.5_μm_thick_by_direct_absorption_percent": 25.8}, "ground_state": {"method": "r²SCAN+rVV10", "program": "dft", "energy_above_hull_meV_per_atom": 35, "magnetic_order": "none"}, "notes_on_the_results": {"notes": ["Spin–orbit coupling takes much of HSE06's least direct gap, so this spectrum, which lacks it, may be far from the real one.", "Every transition is moved up by 0.22 eV, which makes the least direct gap 1.43 eV, as in HSE06. The band gap in HSE06 is 1.22 eV, and without phonons nothing is absorbed between the two.", "The transition across r²SCAN+rVV10's least direct gap, at a point near k = (0, 0.15, 0.32), is weak: its Kane energy 2|p|²/m is 0.91 eV, as a mean over polarisations (0.00 along a, 0.09 along b and 2.6 along c). The first transition at that point whose mean Kane energy is 1 eV or more lies 0.50 eV higher.", "Some polarisation reaches 1 per μm at 1.43 eV, and at 1.55 eV all of them do, a spread of 0.12 eV. By axis, it is first reached at 1.55 eV along a, 1.55 eV along b and 1.43 eV along c.", "Up to 8 eV, the mean ε₂, smoothed by 0.1 eV, has a peak of 31 at 2.1 eV.", "Light of 589 nm lies above the direct gap, so the index there is the real part of a complex one, which we haven't tested and which can change fast with the wavelength. The mean index doesn't rise from 656 nm to 486, where it is 6.42 and 4.25, so it has no Abbe number.", "Sunlight (AM1.5G) offers 38.9 mA/cm² above the band gap of 1.22 eV, of which a film 500 nm thick on a mirror, with no reflection at its front, absorbs 30.4 by direct transitions. With only the radiative loss of a perfect absorber with that gap, a film's efficiency would be 25.8%.", "Spin–orbit coupling, which is left out, narrows the least direct gap by 0.63 eV, and may move the onsets by as much. A solar cell's efficiency could be far from this one."]}, "run_times": {"this_property": ["HSE06 single point with band energies (18 atoms, 24 k-points, bands at 9 k-points): 75 s on 32 vCPUs (AMD EPYC).", "r²SCAN+rVV10 single point with independent-particle optics (18 atoms, 81 k-points, 240 bands, k·p interpolation between the k-points): 67 s on 16 vCPUs (AMD EPYC).", "r²SCAN+rVV10 single point with independent-particle optics (18 atoms, 81 k-points, 1 k-point for the optics, 30 empty bands): 45 s on 16 vCPUs (AMD EPYC).", "Together these used 70 vCPU-minutes."]}}